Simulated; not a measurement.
{"formula": "Sc5Zr4", "space_group": "I4/mmm", "property": "plasma frequency and Fermi velocity", "method": {"name": "r²SCAN", "program": "The DFT code and BoltzTraP2 26.3.1", "known_error": "In our tests on 28 metals, its plasma frequencies missed the measured ones by 13% in the median and were mostly too high, most of all in the magnets Fe and FeSn, at 1.7 and 2.6 times the measured."}, "notes": ["BoltzTraP2 interpolated the bands from 855 irreducible k-points. The sums over the Fermi surface are at 300 K, without spin–orbit coupling. The plasma frequency is Drude's, unscreened. All electrons are taken to have one mean free path λ, which isn't calculated. Correlations that make electrons heavier are left out.", "These are the figures of the magnetic order that is given, and can change much with that order."], "caution": "The crystal's structure or ground state is in some doubt; see the notes after the results.", "structure": {"cell": {"a": 9.75, "c": 4.538}, "sites": [["Sc", "2a", 0, 0, 0], ["Sc", "8i", 0.3266, 0, 0], ["Zr", "8h", 0.3324, 0.3324, 0]], "relaxed_in": "r²SCAN", "starting_structure": "a calculated one from the Alexandria database"}, "values": {"plasma_frequency_eV": 2.13, "rms_fermi_velocity_1e5_m_per_s": 1.92, "resistivity_times_mean_free_path_1e-16_ohm_m2": 22.5}, "ground_state": {"method": "r²SCAN", "program": "dft", "energy_above_hull_meV_per_atom": 67, "magnetic_order": "antiferromagnetic"}, "notes_on_the_results": {"notes": ["On their own k-mesh, these sums have 1.13 states per eV and atom at the Fermi level.", "The resistivity times λ is 22.5 × 10⁻¹⁶ Ω m² in the ab plane and 22.6 along c, with a harmonic mean of 22.5.", "The remaining notes are on the crystal's structure and ground state.", "Only some starts reach its moments, and DFT often gives such a metal moments that the real one lacks, so this one's may not be real."]}, "run_times": {"this_property": ["r²SCAN single point with band energies, 10 runs (18 atoms, 324 k-points, spin-polarised): from 47 s (bands at 27 k-points) to 2.2 min (bands at 320 k-points) on 16 vCPUs (AMD EPYC), summing to 17 min.", "BoltzTraP2, band interpolation and Boltzmann transport, 5 runs (18 atoms, 48 bands): from 7 s (27 irreducible k-points) to 25 s (855 irreducible k-points) on 4 vCPUs (AMD EPYC), summing to 62 s.", "Together these used 4.6 vCPU-hours."]}}